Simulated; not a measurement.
{"formula": "Mn3V2O8", "space_group": "Cmce", "property": "band gap and magnetic moments under pressure", "method": {"name": "r²SCAN+U (U = 1.7 eV on Mn and 1 eV on V), from cells of slightly less and more volume with the shape and atoms relaxed, at 0 K", "program": "dft", "known_error": "In our tests of r²SCAN on nine mostly stiff crystals without moments, the gap's dE/d ln V was on average 1.0 eV from the measured one and its dE/dP 7 meV per GPa, though a soft crystal's error per GPa can be many times that, and those tests say nothing of a magnet's slopes."}, "notes": ["The remaining notes are on the crystal's structure and ground state.", "A non-collinear magnetic order, of which none was calculated, may be lower.", "In our tests on oxides of divalent Mn or Ni, the gap in r²SCAN with a U was mostly too narrow, by up to 1.8 eV.", "r²SCAN+U can choose the wrong magnetic order, or give one to a crystal that really has none."], "caution": "Some of these results are doubtful; see the notes after them.", "structure": {"cell": {"a": 6.223, "b": 11.736, "c": 8.473}, "sites": [["Mn", "4a", 0, 0, 0], ["Mn", "8e", 0.25, 0.1365, 0.25], ["V", "8f", 0, 0.121, 0.6188], ["O", "8f", 0, 0.0018, 0.7499], ["O", "8f", 0, 0.2466, 0.7235], ["O", "16g", 0.2239, 0.1173, 0.5027]], "relaxed_in": "r²SCAN+U (U = 1.7 eV on Mn and 1 eV on V)", "starting_structure": "a measured one from the Crystallography Open Database"}, "values": {"gap_slope_with_pressure_meV_per_GPa": null, "gap_slope_with_log_volume_eV": null, "least_direct_gap_slope_with_log_volume_eV": 4.43, "log_moment_slope_with_log_volume": 0.1, "hydrostatic_bulk_modulus_GPa": 112}, "measured": ["Measured: bulk modulus 116 GPa (high-pressure XRD to 12 GPa)."], "ground_state": {"method": "r²SCAN+U", "program": "dft", "energy_above_hull_meV_per_atom": 0, "band_gap_eV": 2.02, "magnetic_order": "ferrimagnetic", "kind_of_order_is_decided_in_this_method": false}, "notes_on_the_results": {"notes": ["With 2% less and more volume (steps of 0.02 in ln V), and the shape and atoms relaxed, in the same magnetic order, the pressure changes by +2.33 and −2.17 GPa, which is a bulk modulus of 112 GPa. Each 1% of volume changes a by 0.40%, b by 0.29% and c by 0.31%.", "The r²SCAN+U gap changes by −88 meV when squeezed and by +76 meV when stretched. Those make no single slope, as the top of the valence bands moves to another k-point when stretched. The squeezed side alone gives a dE/d ln V of 4.39 eV and the stretched side 3.78, and neither counts as a result.", "The least direct gap changes by −88 meV when squeezed and by +89 meV when stretched, so its dE/d ln V is 4.43 eV and its dE/dP is −39.4 meV per GPa.", "The integral of the spin density's size, which is 1.12 μB per atom, changes by −0.21% when squeezed and by +0.21% when stretched, so d ln m/d ln V is 0.10. The net moment doesn't change.", "The remaining notes are on the crystal's structure and ground state.", "The magnetic order is undecided, since the lowest states are too close to rank with confidence.", "The gap depends on the order: in r²SCAN+U and on the same k-points, another state, with opposed spins and no net moment, has a gap that is 0.27 eV wider."]}, "run_times": {"this_property": ["r²SCAN+U relaxation in a fixed cell, 6 runs (26 atoms, 144 k-points, spin-polarised): from 37 s (3 steps) to 82 s (5 steps) on 16 vCPUs (AMD EPYC), summing to 5.8 min.", "r²SCAN+U single point with band energies, 3 runs (26 atoms, 144 k-points, bands at 41 k-points, spin-polarised): 22 to 28 s each on 16 vCPUs (AMD EPYC), summing to 77 s.", "Together these used 1.9 vCPU-hours."]}}